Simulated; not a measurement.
{"formula": "Li2Mg3Si2", "space_group": "R3m", "property": "band gap", "method": {"name": "HSE06, without phonons or spin–orbit coupling, but for the values that name the coupling", "program": "dft", "known_error": "In our tests on 27 semiconductors to which it gave under 1 eV, HSE06 missed the measured gap by 0.2 eV on average."}, "notes": ["Coordinates of k are in the reciprocal axes of the conventional cell."], "values": {"band_gap_eV": 0.38, "gap_type": "indirect", "valence_top_at": "Γ", "conduction_bottom_at": "zone-boundary point k = (0, 0.5, 1)", "least_direct_gap_eV": 1.15, "least_direct_gap_at": "zone-boundary point k = (0, 0.5, 1)", "band_gap_with_spin_orbit_eV": 0.37}, "structure": {"cell": {"a": 4.482, "c": 22.063}, "sites": [["Li", "3a", 0, 0, 0], ["Li", "3a", 0, 0, 0.3773], ["Mg", "3a", 0, 0, 0.1201], ["Mg", "3a", 0, 0, 0.6167], ["Mg", "3a", 0, 0, 0.8628], ["Si", "3a", 0, 0, 0.2456], ["Si", "3a", 0, 0, 0.7399]], "relaxed_in": "r²SCAN", "starting_structure": "a calculated one from the Materials Project"}, "ground_state": {"method": "r²SCAN", "program": "dft", "energy_above_hull_meV_per_atom": 11, "band_gap_eV": 0.23, "magnetic_order": "none"}, "notes_on_the_results": {"notes": ["The gap with spin–orbit coupling is HSE06's, less the 0.01 eV that the coupling takes from the gap in r²SCAN on this structure."]}, "run_times": {"this_property": ["HSE06 single point with band energies (7 atoms, 108 k-points, bands at 4 k-points): 20 s on 16 vCPUs (Intel Xeon 6975P-C).", "r²SCAN+SOC single point with band energies (7 atoms, 108 k-points, with a search for the band edges over many further k-points): 21 s on 16 vCPUs (Intel Xeon).", "Together these used 11 vCPU-minutes.", "Of these, the runs added for a study of the band edges with spin–orbit coupling (methods run: r²SCAN+SOC) used 5.6 vCPU-minutes.", "A calculation may also rest on runs that weren't added for it."]}}